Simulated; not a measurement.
{"fragment": "CH3N", "formula": "CH3N", "face": "Co(0001)", "about": "Part of a network of reactions for the thermal atomic layer deposition of Co on itself. The slab was cut from the crystal at rev-vdW-DF2's lattice (a = 2.478, c = 4.003 Å), and is 6.0 Å thick, with its lowest 50% of atoms held. It's a magnet in rev-vdW-DF2, with up to 1.7 μB on an atom, and the learned potentials that proposed its structures take no spin. In rev-vdW-DF2's tests of this slab with Cl, CO and an adatom, a finer k-mesh than the energies' moved an energy of adsorption by up to 0.02 eV (1.2%), a wider cell (where the site was the same) by 0.01 eV (0.7%), and more held layers by 0.02 eV (0.9%), where the percentages are of those energies' mean size. r²SCAN+rVV10 makes the clean slab a stronger magnet than rev-vdW-DF2 does (1.80 μB an atom against 1.67), and can stand apart on it: counted from CH₄ and H₂, it puts a C atom 0.67 eV higher, against at most 0.13 on the pure metals without spin.", "method": "Plane-wave PAW DFT. rev-vdW-DF2 made the structures and vibrations, from starts that learned potentials proposed, and r²SCAN+rVV10, optB88-vdW and RPBE are single points on those structures. optB88-vdW is close kin to rev-vdW-DF2, so their agreement shows little, and RPBE has no dispersion, so it binds large fragments too weakly. A star marks what is adsorbed. Each fragment is alone in its cell on a clean face, where a film that grows is crowded and rough. Energies are electronic, with no zero-point energy unless they say so. The slab is Co64, with its lowest 32 atoms held, in a cell of 0.85 nm² by 22.5 Å, with a dipole correction. Its k-mesh is 2×2 shifted for structures and 3×3 shifted for energies, which are extrapolated from a Gaussian smearing of 0.2 eV. Each energy had a search for lower electronic states. rev-vdW-DF2's also tested for a magnet, and the other methods have spin only where it found one. Free molecules and solids were relaxed in rev-vdW-DF2 too, in cells and meshes of their own, and each method has one cutoff for them and the slab. Atoms count as bonded within 1.22 times the sum of their covalent radii plus 0.1 Å, and hollows of different stacking aren't told apart. Wavenumbers are with the slab held still, so by the reduced mass the stretch of a bond to one of its atoms is too low, by up to about half where that atom is much the lighter.", "search": "The learned potential PET-MAD relaxed 40 starts, which were made by docking it at random sites. It then tried 16 changes to the lowest. Another learned potential relaxed 96 more starts. DFT relaxed 2 of the proposed structures.", "known_errors": ["Against 9 binding energies of H, O and small molecules on Ru, Rh and Ir, derived from measurements, the mean absolute error was 0.33 eV (29% of the mean size) in rev-vdW-DF2, 0.49 (43%) in r²SCAN+rVV10, 0.33 (29%) in optB88-vdW and 0.29 (25%) in RPBE. In rev-vdW-DF2, all of them were too strong. RPBE's error is mostly that of NH₃ and two alkanes, which it binds too weakly or not at all. In rev-vdW-DF2, 7 differences between them of over 0.2 eV (0.61 on average) were 25% off, and 100% had the right sign. So rev-vdW-DF2 missed our pass mark (0.2 eV and 25%, with differences under 50% off and 85% right in sign). Trends between faces are barely tested. No measured case had a halogen, a precursor or a large ligand, or was on Mo or a compound.", "A random 75 early fragments were searched again, about three times as hard and from another seed. In rev-vdW-DF2 that found a state over 0.1 eV lower (3% of a mean formation energy) in 6 of them, by at most 0.8 eV. The larger ones among them had had about 50 to 65 starts on PET-MAD, where later ones have 112."], "first_starts_that_became_something_else_on_PET-MAD": {"CN* + 3 H*": 3, "CH2N* + H*": 1, "HCN* + 2 H*": 1}, "formation_energy_eV": {"reaction": "CH4(g) + NH3(g) → CH3N* + 2 H2(g)", "rev-vdW-DF2": 0.34, "r²SCAN+rVV10": 0.66, "optB88-vdW": 0.31, "RPBE": 1.24, "range": "0.93 eV, 146% of their mean size (0.35 eV without RPBE)", "signs": "agree"}, "in_rev-vdW-DF2": {"bonded": "N to 3 Co", "bonds_to_the_slab_Å": {"N5–Co(s)": [1.85, 1.85, 1.86]}, "own_bonds_Å": {"C1–H2": 1.1, "C1–H3": 1.1, "C1–H4": 1.1, "C1–N5": 1.46}, "bader_charge_e": -0.59, "bader_charges_e": {"C1": 0.33, "H2": 0.03, "H3": 0.03, "H4": 0.03, "N5": -1.01}, "work_function_eV": {"clean": 5.21, "with_it": 4.66}, "d_band_centre_of_the_bonded_atoms_when_clean_eV": -1.39, "moment_of_the_cell_μB": {"clean": 106.89, "with_it": 105.12}, "largest_move_of_a_slab_atom_Å": 0.08, "wavenumbers_cm-1": "105 140 146 376 421 426 1042 1058 1060 1373 1414 1415 2920 2989 2991", "poses_and_their_eV_above_it_on_the_structures_mesh": [["N to 3 Co", 0.0], ["N to 3 Co", 0.11]], "structure_Å": "C1 0.00 0.00 2.65; H2 -0.90 0.51 3.03; H3 0.00 -1.03 3.03; H4 0.89 0.52 3.03; N5 0.01 0.00 1.19; Co(s) -1.26 -0.74 0.06; Co(s) 1.28 -0.74 0.06; Co(s) 0.01 1.46 0.06"}, "run_times": ["a search for a fragment's poses with the learned potential PET-MAD (69 atoms): 163 s on 16 vCPUs (Intel Xeon).", "relaxations with a learned potential, and not DFT (69 atoms): 11 s on one shared H100.", "rev-vdW-DF2 relaxation of a slab, 3 runs (64 to 69 atoms): 82 to 140 s each on 16 vCPUs (AMD EPYC, Intel Xeon).", "rev-vdW-DF2 single point on a slab, with a search for lower electronic states, 3 runs (64 to 69 atoms): 138 to 294 s each on 16 vCPUs (AMD EPYC, Intel Xeon).", "r²SCAN+rVV10 single point on a slab, with a search for lower electronic states, 2 runs (64 to 69 atoms): 241 to 607 s each on 16 vCPUs (AMD EPYC, Intel Xeon).", "optB88-vdW single point on a slab, with a search for lower electronic states, 2 runs (64 to 69 atoms): 144 to 277 s each on 16 vCPUs (AMD EPYC, Intel Xeon).", "RPBE single point on a slab, with a search for lower electronic states, 2 runs (64 to 69 atoms): 124 to 160 s each on 16 vCPUs (AMD EPYC).", "rev-vdW-DF2 force constants of an adsorbate by finite differences in the DFT code (69 atoms): 1,182 s on 16 vCPUs (Intel Xeon)."]}